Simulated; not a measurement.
{"formula": "VRh2Cu", "space_group": "Pmmn", "property": "magnetic ground state among collinear orders", "method": {"name": "r²SCAN", "program": "dft", "known_error": "On metals of V to Ni other than oxides and halides in our tests, it told rightly whether a magnet has a net moment or is an antiferromagnet in 82 of 96, made strong magnets' net moments 14% too large on average, and gave moments to 13 of 22 that have no magnetic order. Its competing phases and elements may have used any of our builds. Put on one zero, their energies agreed within 0.13 meV per atom in nine of ten, but about one magnetic run in fifty ended in another state."}, "structure": {"origin_choice": 2, "cell": {"a": 4.221, "b": 5.64, "c": 4.346}, "sites": [["V", "2a", 0.25, 0.25, 0.1991], ["Rh", "4e", 0.25, 0.0013, 0.7074], ["Cu", "2b", 0.25, 0.75, 0.1988]], "relaxed_in": "r²SCAN", "starting_structure": "a calculated one from the Alexandria database"}, "values": {"magnetic_order": "none", "kind_of_order_is_decided_in_this_method": true, "net_moment_μB_per_formula_unit": 0.0}, "ground_state": {"method": "r²SCAN", "program": "dft", "energy_above_hull_meV_per_atom": 0}, "notes_on_the_results": {"notes": ["No lower state came from starting with parallel or opposed spins."]}}